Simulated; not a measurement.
{"step": "Ta(CH3)Cl4* + H* → TaCl4* + CH4*", "face": "Al₃Ta(110)", "about": "Part of a network of reactions for the thermal atomic layer deposition of Al3Ta on itself. The slab was cut from the crystal at rev-vdW-DF2's lattice (a = 3.846, c = 8.550 Å), and is 8.1 Å thick, with its lowest 57% of atoms held and Al outermost. In rev-vdW-DF2 it had the lowest surface energy of 23 endings of 9 low-index faces that aren't polar, each in its smallest cell, at chemical potentials midway between those of the film's equilibria with its two neighbouring solids. In rev-vdW-DF2's tests of this slab with Cl, CO and an adatom, a finer k-mesh than the energies' moved an energy of adsorption by up to 0.01 eV (0.7%), a wider cell (where the site was the same) by 0.01 eV (0.6%), and more held layers by 0.04 eV (2.3%), where the percentages are of those energies' mean size.", "method": "Plane-wave PAW DFT in our DFT code. rev-vdW-DF2 made the structures and vibrations, from starts that learned potentials proposed, and r²SCAN+rVV10, optB88-vdW and RPBE are single points on those structures. optB88-vdW is close kin to rev-vdW-DF2, so their agreement shows little, and RPBE has no dispersion, so it binds large fragments too weakly. A star marks what is adsorbed. Each fragment is alone in its cell on a clean face, where a film that grows is crowded and rough. Energies are electronic, with no zero-point energy unless they say so. The slab is Al66Ta18, with its lowest 48 atoms held, in a cell of 1.40 nm² by 27.5 Å, with a dipole correction. Its k-mesh is 2×2 shifted for structures and 3×3 for energies, which are extrapolated from a Gaussian smearing of 0.2 eV. Each energy had a search for lower electronic states. rev-vdW-DF2's also tested for a magnet, and the other methods have spin only where it found one. Wavenumbers are with the slab held still, so by the reduced mass the stretch of a bond to one of its atoms is too low, by up to about half where that atom is much the lighter. Reactants and products are each at their lowest found, and apart, from runs that aren't among those timed here. Atoms count as bonded within 1.22 times the sum of their covalent radii plus 0.1 Å, and hollows of different stacking aren't told apart.", "search": "The learned potential PET-MAD began 18 scans and 40 guesses with the bonds half made, and refined the lowest, which it also tried at 24 other places. Another learned potential climbed from 32 copies of the lowest tops. DFT tried 1 of the lowest paths, and a lower one may exist. Moves between sites and conformers are taken to be faster than the step. One calculator jumped between all these structures, which is the likely cause of any warning on its trajectory's energy.", "known_errors": ["Against 15 barriers of small molecules on Ru, Rh, Ir and NiAl, derived from measurements (three are those of functionals that match molecular beams, one of them RPBE), the mean absolute error was 0.41 eV (46% of the mean size) in rev-vdW-DF2, 0.50 (55%) in r²SCAN+rVV10, 0.35 (39%) in optB88-vdW and 0.16 (18%) in RPBE. On average rev-vdW-DF2 put the 7 from the gas 0.56 eV (77%) too low, the 5 splittings on the surface 0.29 eV (31%) too low and the 3 recombinations 0.28 eV (22%) too high. In rev-vdW-DF2, 29 differences between them of over 0.2 eV (0.87 on average) were 58% off, and 86% had the right sign. So rev-vdW-DF2 missed our pass mark (0.2 eV and 25%, with differences under 50% off and 85% right in sign). RPBE met it. Trends between faces are barely tested. No measured case had a halogen, a precursor or a large ligand, or was on Mo or a silicide.", "In all 26 whole reactions that were checked against tabulated enthalpies (of metal halides, carbonyls and RuO₄), all four methods put the way from the gaseous precursor to the film too far uphill, by a mean 1.6 to 1.9 eV a molecule (47% to 57% of the mean size). Their spread doesn't show this error, and how it's shared among the steps is unknown.", "A random 162 steps were searched again on PET-MAD alone, about three times as hard and from another seed. In rev-vdW-DF2 its top was over 0.1 eV lower (about 14% of a typical barrier) in 24, and that much higher in 11. Only 10 of the lower ones were converged saddles that lead to the products, and those were at most 0.5 eV lower.", "As a test of the program alone, VASP made r²SCAN+rVV10 single points on the same structures for 1099 steps of smaller fragments without spin. Its barriers differed from our DFT code's by a mean 0.004 eV (0.6% of their mean size), and by at most 0.03."], "outcome": "The top is a saddle that was converged on DFT's forces, with a negative curvature along its mode. DFT relaxations from its two sides gave the structures before and after it. Those could stop at 0.05 eV/Å, so either may be a shelf and no true minimum.", "top_above_the_reactants_eV": {"rev-vdW-DF2": 0.42, "r²SCAN+rVV10": 0.52, "optB88-vdW": 0.48, "RPBE": 0.49, "range": "0.10 eV, 21% of their mean size (0.10 eV without RPBE)"}, "reaction_energy_eV": {"rev-vdW-DF2": -1.34, "r²SCAN+rVV10": -1.3, "optB88-vdW": -1.31, "RPBE": -1.55, "range": "0.25 eV, 18% of their mean size (0.04 eV without RPBE)", "signs": "agree"}, "rates": {"about": "By transition-state theory, at kT/h over the highest in free energy of the top and the two sides, with no tunnelling, diffusion or count of equivalent paths. Where two fragments meet, a constant is per site, and is to be multiplied by both coverages. The adsorbate's atoms vibrate harmonically on a rigid slab, with imaginary modes and those under 50 cm⁻¹ raised to that, which understates the entropy of what is loosely bound.", "°C": [200, 300, 400], "forward": {"rev-vdW-DF2_zero_point_change_to_the_top_eV": 0.03, "rev-vdW-DF2_prefactor_over_the_top_at_300_°C_per_s": "1.9e+12", "log10_rate_constant_per_s": {"rev-vdW-DF2": [7.4, 8.3, 8.9], "r²SCAN+rVV10": [6.3, 7.4, 8.1], "optB88-vdW": [6.9, 7.8, 8.5], "RPBE": [6.7, 7.7, 8.3], "range": [1.1, 0.9, 0.8], "range_without_RPBE": [1.1, 0.9, 0.8]}}, "backward": {"rev-vdW-DF2_zero_point_change_to_the_top_eV": -0.07, "rev-vdW-DF2_prefactor_over_the_top_at_300_°C_per_s": "5.0e+09", "log10_rate_constant_per_s": {"rev-vdW-DF2": [-8.3, -5.2, -3.1], "r²SCAN+rVV10": [-8.9, -5.8, -3.5], "optB88-vdW": [-8.5, -5.4, -3.2], "RPBE": [-11.2, -7.7, -5.1], "range": [2.9, 2.5, 2.0], "range_without_RPBE": [0.6, 0.6, 0.4]}}}, "in_rev-vdW-DF2": {"apart": {"Ta(CH3)Cl4*": "Ta to 4 Al and 1 Ta; Cl to 1 Al (×4)", "H*": "H to 2 Al", "TaCl4*": "Ta to 4 Al and 1 Ta; Cl to 1 Al (×4)", "CH4*": "no bond to the slab"}, "along_the_path": {"before": {"eV_against_the_top_on_the_structures_mesh": -0.68, "parting_Ta1–C2_Å": 2.25, "forming_C2–H10_Å": 2.31, "bonded": "Ta to 3 Al and 1 Ta; Cl to 1 Al (×3); H to 1 Al"}, "top": {"eV_against_the_top_on_the_structures_mesh": 0.0, "parting_Ta1–C2_Å": 2.46, "forming_C2–H10_Å": 1.38, "bonded": "Ta to 4 Al and 1 Ta; Cl to 1 Al (×3)"}, "after": {"eV_against_the_top_on_the_structures_mesh": -1.81, "parting_Ta1–C2_Å": 5.79, "forming_C2–H10_Å": 1.1, "bonded": "Ta to 4 Al and 1 Ta; Cl to 1 Al (×4)"}}, "at_the_top": {"bonds_to_the_slab_Å": {"Ta1–Al(s)": [2.83, 3.08, 3.23, 3.35], "Ta1–Ta(s)": [3.05], "Cl6–Al(s)": [2.28], "Cl7–Al(s)": [2.29], "Cl8–Al(s)": [2.24]}, "own_bonds_Å": {"Ta1–C2": 2.46, "Ta1–Cl6": 2.55, "Ta1–Cl7": 2.65, "Ta1–Cl8": 2.62, "Ta1–Cl9": 2.41, "Ta1–H10": 1.86, "C2–H10": 1.38}, "bader_charge_e": -1.85, "bader_charges_e": {"Ta1": 1.46, "C2": -0.27, "Cl6": -0.75, "Cl7": -0.77, "Cl8": -0.77, "Cl9": -0.56}, "work_function_eV": {"clean": 4.01, "with_it": 4.9}, "d_band_centre_of_the_bonded_atoms_when_clean_eV": 0.47, "largest_move_of_a_slab_atom_Å": 0.14, "wavenumbers_cm-1": "746i 43 56 61 78 97 114 127 136 162 178 195 212 245 253 266 276 288 302 418 581 885 990 1196 1358 1401 1754 2905 2979 3079", "structure_Å": "Ta1 0.00 0.00 1.84; C2 2.33 -0.38 2.54; H3 2.93 0.19 1.81; H4 2.22 0.18 3.47; H5 2.87 -1.31 2.78; Cl6 0.97 2.31 2.35; Cl7 -2.19 1.44 2.24; Cl8 -1.66 -1.97 2.32; Cl9 -0.22 -0.09 4.23; H10 1.41 -1.21 1.95; Ta(s) -0.41 0.14 -1.18; Al(s) 0.96 -2.04 0.12; Al(s) -1.83 2.22 0.12; Al(s) -1.83 -2.00 0.08; Al(s) 0.98 2.32 0.07"}}, "doubts": ["Some of these results are doubtful; see the notes after them."], "notes_on_the_results": {"doubts": ["TaCl4* had the program's warning on its electronic state: unconfirmed state.", "The minimum just before the top, with the reactants side by side, lies 0.25 eV below them apart, so the barrier from there is that much higher."]}, "run_times": ["a search for a fragment's poses with the learned potential PET-MAD (93 atoms): 746 s on 16 vCPUs (AMD EPYC).", "a search for a step's saddles with the learned potential PET-MAD (94 atoms): 2,073 s on 16 vCPUs (AMD EPYC).", "rev-vdW-DF2 search for a saddle and its ends in our DFT code, with the learned potential PET-MAD choosing the steps (94 atoms): 602 s on 16 vCPUs (AMD EPYC).", "rev-vdW-DF2 relaxation of a slab in our DFT code (84 atoms): 35 s on 16 vCPUs (AMD EPYC).", "rev-vdW-DF2 single point on a slab in our DFT code, with a search for lower electronic states, 3 runs (84 to 94 atoms): 17 to 258 s each on 16 vCPUs (AMD EPYC).", "r²SCAN+rVV10 single point on a slab in our DFT code, with a search for lower electronic states, 2 runs (84 to 94 atoms): 101 to 365 s each on 16 vCPUs (AMD EPYC, Intel Xeon).", "optB88-vdW single point on a slab in our DFT code, with a search for lower electronic states, 2 runs (84 to 94 atoms): 38 to 63 s each on 16 vCPUs (AMD EPYC).", "RPBE single point on a slab in our DFT code, with a search for lower electronic states, 2 runs (84 to 94 atoms): 43 to 54 s each on 16 vCPUs (AMD EPYC, Intel Xeon).", "searches for saddles and their ends with a learned potential, and not DFT (94 atoms): 7 s on one shared H100.", "rev-vdW-DF2 force constants of an adsorbate by finite differences in our DFT code, 2 runs (94 atoms): 514 to 1,537 s each on 16 vCPUs (AMD EPYC, Intel Xeon)."]}